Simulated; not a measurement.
{"conductor": "Os (hcp)", "space_group": "P6_3/mmc (194)", "shape": "a free-standing (0001) film", "atoms_in_the_bare_cut's_repeat": "Os3", "cover_on_the_upper_face": "H", "nominal_thickness_nm_at_r²SCAN's_lattice": 0.65, "series": ["The (0001) films of Os (hcp), with H on the upper face", "Covers on the 0.65 nm (0001) film of Os (hcp)"], "about": "The ballistic conductance counts the channels that are open along the current, with the atoms at rest. It's the most that this perfect periodic structure could pass, with ideal contacts, and isn't a resistivity: a real line conducts far less once it's longer than a mean free path, and roughness can scatter its surface's states most.", "method": "Plane-wave PAW DFT in VASP, in r²SCAN, PBEsol, RPBE and PBEsol+SOC, at 450 eV, with the datasets H and Os, about 13 Å of vacuum and no dipole correction. The structure is r²SCAN's, and in PBEsol and RPBE it's scaled evenly to that method's own bulk volume, without being relaxed again. PBEsol+SOC adds spin–orbit coupling to PBEsol's converged potential, without further self-consistency. The self-consistent run, which gives the work function, has a Gaussian smearing of 0.06 eV, and k-points that span 60 Å or more. In its fixed potential we took the bands and their slopes at 1282 k-points in r²SCAN, on a mesh that is 3 times as fine near the Fermi level. Our own script then continued each level linearly across its cell of that mesh, found the chemical potential at 300 K, and averaged the number of open channels over the electrons' energies. The bulk's values are calculated likewise, along the same direction. The nominal thickness is that of a layer that holds the conductor's atoms at the bulk's mean volume for an atom. The adsorption energy is over the bare film and half of a molecule of H2, at 0 K and with no zero-point energy, so a negative one binds. 1 fΩ m² is 10⁻¹⁵ Ω m², and one quantum is 77.5 µS.", "structure_found_by": "It's a flat cut through the crystal. It keeps r²SCAN's bulk lattice along its plane, in the shortest repeat. PBEsol relaxed all its atoms, both as cut and from a shaken start with no symmetry. The shaken one ended no lower, to within 4 meV, so r²SCAN then relaxed the other. Longer repeats and other packings weren't searched, so it needn't be the lowest form, and a real film might reconstruct or break up. One H atom in each 2 of those repeats was then set on the upper face at 6 places in turn, and the whole film was shaken and relaxed in PBEsol. Those ended up to 0.13 eV apart, and r²SCAN relaxed the lowest, in any symmetry that it nearly had and that cost it no energy. It did the same for the next that was over 0.02 eV higher, and this is the lower of the two. Other coverages, other orders and starts beneath the face weren't tried. The cover has one atom in every 2 repeats of the bare film, or 7.7 per nm². It's perfectly ordered, so it changes the bands but scatters nothing. Its atoms lie 2.7 Å apart, in rows that are 4.7 Å apart and run at 60° to [11-20] and 30° to [1-100]. r²SCAN's relaxation has 0.1 eV of smearing, and k-points that span 40 Å or more. With those it also tried a start with parallel moments and one with mixed signs. No moment of 0.1 μB stayed that lowers the cell by 3 meV, so the final runs start with no spin.", "tests": "Our sums gave free electrons' exact conductance within 1% in one, two and three dimensions, but they can miscount at a node or a small gap, usually upwards, unless the mesh there is very fine. Several metals' bulk conductances are within about 1% of those that a second code, our DFT code, gave by another method, and CoSi's and CuAl2's within 3%. A finer mesh moved most tested bulks' by at most about 1%. In seven films, of Cu, Ru, Mo, NiAl, MoP, CoSi and NbAs, a cutoff of 600 eV, 5 Å more vacuum, denser k-points or a finer mesh for the bands moved r²SCAN's conductance by at most 1.1%, its excess energy by 0.4% and its work function by 0.03 eV (0.7%). ", "lab_check": "The conductance hasn't been checked against measurements. The work functions missed our check, on 24 clean faces of ten elements, in films of 1.5 nm or more, against Derry, Kern and Worth's recommended values (as arXiv:1902.07811 quotes them). On average r²SCAN's were 0.28 eV (5.9%) off, PBEsol's 0.20 eV (4.2%) and RPBE's 0.41 eV (8.7%), mostly too low, where our mark was 5%. Their changes between faces were 38 to 43% off, against a mark of 35%, though about 89% had the right sign.", "results": {"r²SCAN": {"ballistic_conductance_along": {"[11-20]": {"in_quanta_of_2e2_over_h_per_nm_of_width": 10.1, "per_area_of_the_cross_section_per_fOhm_m2": 1.21, "the_bulk's_per_fOhm_m2": 1.17, "over_the_bulk's": 1.03, "over_the_bare_film's": 0.818, "quanta_with_the_chemical_potential_shifted_by_eV": {"-0.2": 8.69, "-0.1": 9.51, "+0.1": 10.3, "+0.2": 10.7}, "conductivity_over_the_bulk's_if_all_states_had_one_lifetime": 0.763}, "[1-100]": {"in_quanta_of_2e2_over_h_per_nm_of_width": 11.0, "per_area_of_the_cross_section_per_fOhm_m2": 1.31, "the_bulk's_per_fOhm_m2": 1.12, "over_the_bulk's": 1.17, "over_the_bare_film's": 0.906, "quanta_with_the_chemical_potential_shifted_by_eV": {"-0.2": 10.3, "-0.1": 10.7, "+0.1": 11.1, "+0.2": 11.1}, "conductivity_over_the_bulk's_if_all_states_had_one_lifetime": 0.925}}, "density_of_states_at_the_chemical_potential_per_eV_and_atom_of_the_conductor": 0.71, "the_bulk's_density_of_states": 0.577, "mean_of_the_two_faces'_work_functions_eV": 5.2, "adsorption_energy_eV_per_atom": -0.44}, "PBEsol": {"lengths_scaled_by": 0.9967, "ballistic_conductance_along": {"[11-20]": {"in_quanta_of_2e2_over_h_per_nm_of_width": 10.4, "per_area_of_the_cross_section_per_fOhm_m2": 1.25, "the_bulk's_per_fOhm_m2": 1.19, "over_the_bulk's": 1.05, "over_the_bare_film's": 0.827, "quanta_with_the_chemical_potential_shifted_by_eV": {"-0.2": 8.94, "-0.1": 9.77, "+0.1": 10.6, "+0.2": 11.1}, "conductivity_over_the_bulk's_if_all_states_had_one_lifetime": 0.775}, "[1-100]": {"in_quanta_of_2e2_over_h_per_nm_of_width": 11.2, "per_area_of_the_cross_section_per_fOhm_m2": 1.34, "the_bulk's_per_fOhm_m2": 1.14, "over_the_bulk's": 1.18, "over_the_bare_film's": 0.909, "quanta_with_the_chemical_potential_shifted_by_eV": {"-0.2": 10.5, "-0.1": 11.0, "+0.1": 11.4, "+0.2": 11.4}, "conductivity_over_the_bulk's_if_all_states_had_one_lifetime": 0.929}}, "density_of_states_at_the_chemical_potential_per_eV_and_atom_of_the_conductor": 0.734, "the_bulk's_density_of_states": 0.59, "mean_of_the_two_faces'_work_functions_eV": 5.27, "adsorption_energy_eV_per_atom": -0.61}, "RPBE": {"lengths_scaled_by": 1.0085, "ballistic_conductance_along": {"[11-20]": {"in_quanta_of_2e2_over_h_per_nm_of_width": 10.2, "per_area_of_the_cross_section_per_fOhm_m2": 1.21, "the_bulk's_per_fOhm_m2": 1.17, "over_the_bulk's": 1.04, "over_the_bare_film's": 0.824, "quanta_with_the_chemical_potential_shifted_by_eV": {"-0.2": 8.76, "-0.1": 9.51, "+0.1": 10.5, "+0.2": 10.9}, "conductivity_over_the_bulk's_if_all_states_had_one_lifetime": 0.761}, "[1-100]": {"in_quanta_of_2e2_over_h_per_nm_of_width": 11.0, "per_area_of_the_cross_section_per_fOhm_m2": 1.31, "the_bulk's_per_fOhm_m2": 1.12, "over_the_bulk's": 1.17, "over_the_bare_film's": 0.909, "quanta_with_the_chemical_potential_shifted_by_eV": {"-0.2": 10.4, "-0.1": 10.7, "+0.1": 11.3, "+0.2": 11.1}, "conductivity_over_the_bulk's_if_all_states_had_one_lifetime": 0.917}}, "density_of_states_at_the_chemical_potential_per_eV_and_atom_of_the_conductor": 0.782, "the_bulk's_density_of_states": 0.629, "mean_of_the_two_faces'_work_functions_eV": 5.02, "adsorption_energy_eV_per_atom": -0.28}, "PBEsol+SOC": {"lengths_scaled_by": 0.9967, "ballistic_conductance_along": {"[11-20]": {"in_quanta_of_2e2_over_h_per_nm_of_width": 9.64, "per_area_of_the_cross_section_per_fOhm_m2": 1.16, "the_bulk's_per_fOhm_m2": 1.13, "over_the_bulk's": 1.03, "over_the_bare_film's": 0.795, "quanta_with_the_chemical_potential_shifted_by_eV": {"-0.2": 8.57, "-0.1": 8.84, "+0.1": 10.0, "+0.2": 10.6}, "conductivity_over_the_bulk's_if_all_states_had_one_lifetime": 0.737}, "[1-100]": {"in_quanta_of_2e2_over_h_per_nm_of_width": 10.8, "per_area_of_the_cross_section_per_fOhm_m2": 1.3, "the_bulk's_per_fOhm_m2": 1.09, "over_the_bulk's": 1.19, "over_the_bare_film's": 0.892, "quanta_with_the_chemical_potential_shifted_by_eV": {"-0.2": 10.3, "-0.1": 10.5, "+0.1": 11.0, "+0.2": 11.1}, "conductivity_over_the_bulk's_if_all_states_had_one_lifetime": 0.926}}, "density_of_states_at_the_chemical_potential_per_eV_and_atom_of_the_conductor": 0.759, "the_bulk's_density_of_states": 0.603}}, "agreement_on_the_conductance_per_area": {"[11-20]": {"range_across_methods_as_percent_of_their_mean": 7, "it_is": "within 3% of the bulk's in at least one method"}, "[1-100]": {"range_across_methods_as_percent_of_their_mean": 3, "it_is": "above the bulk's in every method"}}, "inside_the_film": {"about": "In r²SCAN. The shares of the conductance along [11-20] weigh each state by its projections on the atoms' spheres, which favour d orbitals.", "layers": 3, "spacings_of_the_top_layers_in_the_bulk_and_here_A": [[2.16, 2.106], [2.16, 2.076]], "the_cover": {"atoms_per_nm2": 7.7, "height_over_the_conductor's_highest_atom_A": 1.07, "bonds_within_1.25_times_its_shortest_A": {"Os": [1.89, 1.89, 1.99]}, "percent_of_the_conductance": 0.5}, "percent_of_the_conductance_by_layer_from_the_top": [["Os2", 39.0], ["Os2", 23.8], ["Os2", 36.7]]}, "structure_in_r²SCAN": {"repeat_A": [[4.1108, 2.3734, 0.0], [-1.3703, 2.3734, 0.0]], "currents'_directions": {"[11-20]": [1.0, 0.0, 0.0], "[1-100]": [0.0, -1.0, 0.0]}, "atoms_A": [["Os", 1.437, 0.834, 7.542], ["Os", 2.8, 1.621, 9.616], ["Os", 1.45, 0.841, 11.711], ["Os", 2.788, 3.196, 7.547], ["Os", 4.172, 3.995, 9.624], ["Os", 2.792, 3.198, 11.742], ["H", 0.01, 0.01, 12.812]]}, "run_times": ["r²SCAN relaxation of a bulk crystal, in VASP, 2 runs (2 atoms): 18 to 80 s each on 16 vCPUs (AMD EPYC, Intel Xeon).", "r²SCAN bands of a bulk crystal, in VASP (2 atoms): 145 s on 16 vCPUs (AMD EPYC).", "PBEsol relaxation of a bulk crystal, in VASP, 2 runs (2 atoms): 9 to 31 s each on 16 vCPUs (AMD EPYC, Intel Xeon).", "PBEsol bands of a bulk crystal, in VASP (2 atoms): 44 s on 16 vCPUs (Intel Xeon).", "RPBE relaxation of a bulk crystal, in VASP, 2 runs (2 atoms): 13 to 30 s each on 16 vCPUs (AMD EPYC, Intel Xeon).", "RPBE bands of a bulk crystal, in VASP (2 atoms): 77 s on 16 vCPUs (AMD EPYC).", "PBEsol bands with spin–orbit coupling of a bulk crystal, in VASP (2 atoms): 180 s on 16 vCPUs (Intel Xeon).", "PBEsol relaxation of a film, in VASP, 10 runs (3 to 7 atoms): 19 to 407 s each on 16 vCPUs (AMD EPYC, Intel Xeon).", "r²SCAN relaxation of a film, in VASP, 3 runs (3 to 7 atoms): 48 to 262 s each on 16 vCPUs (AMD EPYC).", "r²SCAN single point of a film, in VASP, 7 runs (3 to 7 atoms): 74 to 692 s each on 16 vCPUs (AMD EPYC, Intel Xeon).", "r²SCAN bands of a film, in VASP, 2 runs (3 to 7 atoms): 449 to 2,087 s each on 16 vCPUs (AMD EPYC, Intel Xeon).", "r²SCAN single point of a bulk crystal, in VASP (2 atoms): 44 s on 16 vCPUs (Intel Xeon).", "PBEsol bands of a film, in VASP, 2 runs (3 to 7 atoms): 285 to 836 s each on 16 vCPUs (AMD EPYC).", "PBEsol single point of a bulk crystal, in VASP (2 atoms): 14 s on 16 vCPUs (Intel Xeon).", "RPBE bands of a film, in VASP, 2 runs (3 to 7 atoms): 217 to 836 s each on 16 vCPUs (AMD EPYC).", "RPBE single point of a bulk crystal, in VASP (2 atoms): 15 s on 16 vCPUs (AMD EPYC).", "PBEsol bands with spin–orbit coupling of a film, in VASP, 2 runs (3 to 7 atoms): 1,417 to 6,049 s each on 16 vCPUs (AMD EPYC, Intel Xeon).", "PBEsol relaxation of a film, in VASP, which ended unfinished (7 atoms): 908 s on 16 vCPUs (AMD EPYC).", "r²SCAN relaxation of a molecule, in VASP, 2 runs (2 atoms): 26 to 31 s each on 16 vCPUs (AMD EPYC).", "r²SCAN single point of a molecule, in VASP (2 atoms): 12 s on 16 vCPUs (AMD EPYC).", "PBEsol single point of a film, in VASP (3 atoms): 41 s on 16 vCPUs (Intel Xeon).", "PBEsol relaxation of a molecule, in VASP, 2 runs (2 atoms): 6 to 11 s each on 16 vCPUs (AMD EPYC, Intel Xeon).", "PBEsol single point of a molecule, in VASP (2 atoms): 7 s on 16 vCPUs (AMD EPYC).", "RPBE single point of a film, in VASP (3 atoms): 32 s on 16 vCPUs (Intel Xeon).", "RPBE relaxation of a molecule, in VASP, 2 runs (2 atoms): 6 to 25 s each on 16 vCPUs (AMD EPYC).", "RPBE single point of a molecule, in VASP (2 atoms): 8 s on 16 vCPUs (AMD EPYC)."]}